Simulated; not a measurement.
{"formula": "Sr(SH)Br", "space_group": "P6_3mc", "property": "band gap", "method": {"name": "HSE06, without phonons or spin–orbit coupling, but for the values that name the coupling", "program": "dft", "known_error": "In our tests on crystals other than halides to which it gave 4 to 6 eV, HSE06 missed 14 measured band gaps by 0.4 eV on average, nearly always too narrow, and 28 edges of absorption by as much, either way."}, "caution": "The crystal's structure or ground state is in some doubt; see the notes after the results.", "structure": {"cell": {"a": 4.869, "c": 10.087}, "sites": [["Sr", "2b", "1/3", "2/3", 0], ["H", "2a", 0, 0, 0.2164], ["S", "2a", 0, 0, 0.0837], ["Br", "2b", "1/3", "2/3", 0.3325]], "relaxed_in": "r²SCAN+rVV10", "starting_structure": "a calculated one, made by putting other elements into a structure from the Materials Project or the Crystallography Open Database and relaxing it with the learned potential PET-OMat"}, "values": {"band_gap_eV": 4.93, "gap_type": "indirect", "valence_top_at": "H", "conduction_bottom_at": "Γ", "least_direct_gap_eV": 5.11, "least_direct_gap_at": "Γ", "band_gap_with_spin_orbit_eV": 4.92}, "ground_state": {"method": "r²SCAN+rVV10", "program": "dft", "energy_above_hull_meV_per_atom": 38, "band_gap_eV": 4.23, "magnetic_order": "none"}, "notes_on_the_results": {"notes": ["The gap with spin–orbit coupling is HSE06's, less the 0.01 eV that the coupling takes from the gap in r²SCAN on this structure.", "The remaining notes are on the crystal's structure and ground state.", "The crystal's relaxation moved far from the starting structure.", "The crystal's strongest bonds, judged by their lengths, formed layers before its relaxation, and now form a three-dimensional network."]}, "run_times": {"this_property": ["HSE06 single point with band energies (8 atoms, 32 k-points, bands at 3 k-points): 7 s on 16 vCPUs (AMD EPYC).", "r²SCAN single point, 2 runs (8 atoms): 5 s (75 k-points) and 7 s (256 k-points) on 4 vCPUs (Intel Xeon).", "r²SCAN single point with band energies, 3 runs (8 atoms, 75 k-points): from 3 s (bands at 10 k-points) to 17 s (bands at 46 k-points) on 4 vCPUs, summing to 24 s.", "r²SCAN+SOC single point with band energies (8 atoms, 75 k-points, with a search for the band edges over many further k-points): 14 s on 16 vCPUs (Intel Xeon).", "Together these used 8.0 vCPU-minutes.", "Of these, the runs added for a study of the band edges with spin–orbit coupling (methods run: r²SCAN, r²SCAN+SOC) used 6.1 vCPU-minutes.", "A calculation may also rest on runs that weren't added for it."]}}